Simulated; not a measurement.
{"formula": "Ta2CoRh5", "space_group": "Pbam", "property": "relaxed structure and formation energy", "method": {"name": "r²SCAN", "program": "dft", "known_error": "On magnetic metals in our tests, it missed measured formation enthalpies by 0.08 eV per atom and volumes by 2% on average. Its competing phases and elements may have used any of our builds. Put on one zero, their energies agreed within 0.13 meV per atom in nine of ten, but about one magnetic run in fifty ended in another state."}, "notes": ["A learned potential took the relaxation's first steps, and DFT finished it. No distortion of lower symmetry was looked for, except any that an order of spins or orbitals brings, so the crystal may be unstable against one.", "The values with spin–orbit coupling rest on a further run, with no atom moved and the spins started along c. All the others leave it out.", "The hull is built from a list of measured and predicted phases of these elements, in the same method. Most of those were relaxed by a learned potential and then loosely by DFT, which in a few left the potential's cell as it was.", "In our tests the cohesive energies of 22 transition metals missed by 0.4 eV per atom on average, and a compound carries its elements' errors in proportion.", "The states at the Fermi level are averaged over about 0.1 eV.", "A label such as Rh1 counts that element's sites, in the structure's order.", "The formation energy is relative to bcc Ta, ferromagnetic fcc Co (lower in r²SCAN than its usual form) and fcc Rh.", "Our list of phases has no other structure of this formula, so none was compared.", "r²SCAN puts the magnetic metals Cr, Fe and Co too low in energy beside many of their compounds, so one that has been made can seem unstable, most of all where that element is among its competing phases. In our tests, the formation energies of CoSb, Co₂P, Zr₂Co, HfCo₂, FeGe, FeSi and Cr₃Si lay about 0.1 to 0.2 eV per atom above measured ones, but those of Pt's alloys with Cr or Fe (CrPt₃, FePt, FePt₃ and Fe₃Pt) lay about as far below.", "r²SCAN can give a metal moments that are too large, or that the real one lacks, and can choose the wrong order."], "values": {"formation_energy_eV_per_atom": -0.558, "energy_above_hull_meV_per_atom": 4, "cohesive_energy_eV_per_atom": 6.54, "band_gap_eV": 0.0, "states_at_fermi_level_per_eV_per_atom": 0.49, "unenhanced_sommerfeld_coefficient_mJ_per_K2_per_mol_of_atoms": 1.15, "density_g_per_cm3": 13.72, "volume_Å3_per_atom": 14.15, "magnetic_order": "antiferromagnetic", "kind_of_order_is_decided_in_this_method": true, "net_moment_μB_per_formula_unit": 0.0, "formation_energy_with_spin_orbit_eV_per_atom": -0.559, "band_gap_with_spin_orbit_eV": 0.0, "states_at_fermi_level_with_spin_orbit_per_eV_per_atom": 0.49, "dimensions_of_bonding": 3, "is_polar": false, "nearest_neighbours_Å": {"Co–Rh": 2.65, "Ta–Rh": 2.67}, "neighbours": {"Ta": "10 Rh at 2.67 to 2.76 Å and 2 Co at 2.74 Å [cuboctahedron]", "Co": "8 Rh (4 at 2.65, 2 at 2.69 and 2 at 2.71 Å) and 4 Ta at 2.74 Å [cuboctahedron]", "Rh1": "4 Ta at 2.70 Å, 2 Co at 2.71 Å and 6 Rh at 2.73 Å [cuboctahedron]", "Rh2": "2 Co at 2.65 Å, 4 Ta (2 at 2.67 and 2 at 2.76 Å) and 6 Rh (4 at 2.73 and 2 at 2.75 Å) [cuboctahedron]", "Rh3": "4 Ta (2 at 2.69 and 2 at 2.75 Å), 1 Co at 2.69 Å and 7 Rh (2 at 2.71, 3 at 2.73 and 2 at 2.75 Å) [cuboctahedron]"}, "shortest_distances_of_other_pairs_Å": {"Ta–Ta": 3.78, "Co–Co": 3.85}, "lowest_mixture_of_other_formulas": [{"formula": "TaRh3", "space_group": "Pm-3m", "share_of_atoms": 0.5, "formation_energy_eV_per_atom": -0.649, "structure_is_from": "the Materials Project"}, {"formula": "TaRh2", "space_group": "I4_1/amd", "share_of_atoms": 0.375, "formation_energy_eV_per_atom": -0.633, "structure_is_from": "our own calculations"}, {"formula": "Co", "share_of_atoms": 0.125}], "energy_above_that_mixture_meV_per_atom": 4}, "structure": {"cell": {"a": 5.427, "b": 10.844, "c": 3.848}, "sites": [["Ta", "4g", 0.2572, 0.1252, 0], ["Co", "2b", 0, 0, 0.5], ["Rh", "2d", 0, 0.5, 0.5], ["Rh", "4g", 0.2349, 0.8797, 0], ["Rh", "4h", 0.015, 0.2482, 0.5]], "relaxed_in": "r²SCAN", "before_relaxation": {"source": "a calculated one from the Alexandria database", "space_group": "Pbam", "cell": {"a": 5.468, "b": 10.922, "c": 3.859}, "sites": [["Ta", "4g", 0.2469, 0.1224, 0], ["Co", "2b", 0, 0, 0.5], ["Rh", "2d", 0, 0.5, 0.5], ["Rh", "4g", 0.2417, 0.8783, 0], ["Rh", "4h", 0.0056, 0.2479, 0.5]]}}, "run_times": {"relaxation_and_ground_state": ["The learned potential PET-OMat, first guess at the structure, which DFT may not use (16 atoms): 9 s on 4 vCPUs (AMD EPYC).", "r²SCAN single point, 2 runs (16 atoms): 28 s (140 k-points, light settings) and 40 s (48 k-points, spin-polarised) on 4 vCPUs (Intel Xeon).", "r²SCAN single point, 15 runs (spin-polarised): from 8 s (16 atoms, 192 k-points, light settings) to 65 s (32 atoms, 224 k-points) on 16 vCPUs, summing to 7.0 min.", "r²SCAN relaxation, 3 runs (spin-polarised): from 23 s (16 atoms, 180 k-points, 6 steps) to 4.0 min (32 atoms, 90 k-points, 5 steps) on 16 vCPUs, summing to 5.6 min.", "r²SCAN single point with band energies (32 atoms, 224 k-points, bands at 120 k-points, spin-polarised): 6.6 min on 16 vCPUs (Intel Xeon).", "r²SCAN single point with density of states (32 atoms, 48 k-points, 384-point k-mesh for the density of states, spin-polarised): 1.8 min on 16 vCPUs (Intel Xeon).", "r²SCAN+SOC single point with density of states (32 atoms, 48 k-points, 384-point k-mesh for the density of states): 3.0 min on 16 vCPUs (AMD EPYC).", "Together these used 6.5 vCPU-hours."]}}